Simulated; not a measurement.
{"formula": "TaFe2B", "space_group": "Cmcm", "property": "magnetic moments under pressure", "method": {"name": "r²SCAN, from cells of slightly less and more volume with the shape and atoms relaxed, at 0 K", "program": "dft", "known_error": "In our tests of r²SCAN on three strongly magnetic metals, the net moment's fall with pressure was within 12% of the measured one in two of them, but three times too small in YFe₂, and in 29 crystals whose d ln m/d ln V was 1 or more, another meta-GGA found no magnetic order in half, and typically differed by a factor of two in the rest."}, "notes": ["The values leave out spin–orbit coupling.", "The remaining notes are on the crystal's structure and ground state.", "r²SCAN puts the magnetic metals Cr, Fe and Co too low in energy beside many of their compounds, so one that has been made can seem unstable, most of all where that element is among its competing phases.", "r²SCAN can give a metal moments that are too large, or that the real one lacks, and can choose the wrong order."], "caution": "The crystal's structure or ground state is in some doubt; see the notes after the results.", "structure": {"cell": {"a": 3.074, "b": 8.764, "c": 6.569}, "sites": [["Ta", "4c", 0, 0.0544, 0.25], ["Fe", "8f", 0, 0.3487, 0.0537], ["B", "4c", 0, 0.7699, 0.25]], "relaxed_in": "r²SCAN", "starting_structure": "a calculated one from the Alexandria database"}, "values": {"log_moment_slope_with_log_volume": 1.7, "hydrostatic_bulk_modulus_GPa": 239}, "ground_state": {"method": "r²SCAN", "program": "dft", "energy_above_hull_meV_per_atom": 89, "magnetic_order": "antiferromagnetic"}, "notes_on_the_results": {"notes": ["With 2% less and more volume (steps of 0.02 in ln V), and the shape and atoms relaxed, in the same magnetic order, the pressure changes by +5.03 and −4.52 GPa, which is a bulk modulus of 239 GPa. Each 1% of volume changes a by 0.33%, b by 0.30% and c by 0.37%.", "The integral of the spin density's size, which is 1.10 μB per atom, changes by −3.29% when squeezed and by +3.51% when stretched, so d ln m/d ln V is 1.70.", "The remaining notes are on the crystal's structure and ground state.", "Against the structure on which the magnetic orders were first compared, the lowest one's relaxation strains the crystal by up to 1.4% and shifts atoms by up to 0.06 Å."]}, "run_times": {"this_property": ["r²SCAN relaxation in a fixed cell, 6 runs (16 atoms, 480 k-points, spin-polarised): from 21 s (3 steps) to 38 s (2 steps) on 16 vCPUs, summing to 2.9 min."]}}